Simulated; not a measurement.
{"material": "WSi₂ on BP(110)", "family": "semiconductors under one contact", "design": {"semiconductor": "BP", "face": "(110)", "contact": "WSi2"}, "name": "WSi₂ on BP(110)", "semiconductor": "BP", "semiconductor_face": "(110)", "contact": "WSi2", "contact_structure": "MoSi₂ type", "contact_space_group": "I4/mmm", "spin": "none, so any magnetic order is left out", "terminating_element": null, "segregated_element": null, "method": "Periodic cells of alternating semiconductor and contact, each with two interfaces and its own orientation of the contact, which takes the strain. The learned potential PET-MAD chose each cell's endings and arrangement. Our DFT code then relaxed all but the semiconductor's middle in r²SCAN (PAW, 480 eV). A barrier joins r²SCAN's Fermi level to the bulk's HSE06 band edges through the electrostatic potential in that middle, with spin–orbit coupling in the valence edge. It and the interface energy are means of the cell's two interfaces. The interface energy is against the bulk semiconductor and the strained contact, whose strain energy is the learned potential's, at the chemical potentials given, which are in the middle of any range that is left free, and against the pure element for any added atoms. That with no reservoir has each cell at the potentials that favour it least, of those that the two crystals allow. A relaxation has settled once its forces are under 0.12 eV/Å and the next step promises under 0.03 eV, or once they are under 0.35 eV/Å and two steps have gained under 0.03 eV.", "check_against_measurements": {"summary": "The calculated electron barriers were compared with 84 published values, for cleanly laid metals and a few silicides on 16 semiconductors, and their difference between two semiconductors under one contact was 0.42 eV off (root mean square), or 0.38 eV without two partly finished cases. Diamond, SiC, GaN and ZnO were then set aside, as their barriers had been 0.6 to 1.2 eV off in separate checks of changing the contact, and on the other eleven it was 0.30 eV off, against 0.58 eV for predicting none, with barriers that were 0.16 eV too low on average, and nearly 0.4 eV on ZnS, ZnTe and CdTe. The difference between two contacts on one III–V crystal was worse than predicting none, and so was that between two nitrides or other such compounds on Si or Ge. On Ge, counting a later comparison, six of the seven contacts that were calculated under 0.35 eV measure 0.49 to 0.60. The ordered alloys, InAs, GaSb, AlSb, AlP, BP, BAs, BeTe, CdSe, the polar faces of CdS, compound contacts on any of these but Si and Ge, hole barriers, interface energies and the effect of changing the face are unchecked.", "properties": {"electron barrier": {"bar": "missed, with an error in a change of 0.42 eV, against a bar of 0.40 and 1.50 for predicting no change, once two partly finished cases are counted", "least_change_taken_as_resolved": "0.45 eV"}}, "failed": {"a barrier's change between two contacts on one III–V crystal": "an error in a change of 0.22 eV, against a bar of 0.40 and 0.17 for predicting no change", "a barrier's change between two nitrides or other such compounds on Si or Ge": "an error in a change of 0.36 eV, against a bar of 0.40 and 0.26 for predicting no change"}}, "notes": ["every interface is clean and at 0 K; the search lets the outer 3 to 4 Å of each crystal mix, which for a reactive metal can take up most or all of the contact, as that may be only 11 Å thick", "the search is short and can miss the lowest arrangement, and the barriers have no image lowering or band bending", "the k-mesh is shifted to leave out the zone's centre, so states at a band's very edge aren't sampled; a negative barrier means that the Fermi level lies in the band, and its size is rough", "VASP supplied the band edges' small steps from the k-mesh to the true extrema, and the spin–orbit shift"], "caution": "Some of these results are doubtful; see the notes after them.", "electron_barrier_eV": 1.42, "hole_barrier_eV": 0.52, "hse06_band_gap_eV": 1.95, "interface_energy_J_per_m2": 2.35, "interface_energy_with_no_reservoir_J_per_m2": 2.64, "values_are": "means over the cells", "cells_without_a_result": 0, "barrier_standard_error_eV": 0.1, "barrier_standard_error_is": "from the 0.14 eV by which such a contact's cells usually scatter", "chemical_potentials_against_the_elements_eV": {"B": -0.48, "P": -0.48, "W": -0.47, "Si": -0.23}, "cells": [{"contact_face": "(001)", "contact_strains_percent": [-0.2, -5.9], "area_angstrom2": 58.1, "formula": "B51P52Si42W24", "electron_barrier_eV": 1.51, "hole_barrier_eV": 0.43, "interface_energy_J_per_m2": 2.22, "k_mesh": [4, 4, 1], "largest_force_eV_per_angstrom": 0.098, "relaxation_settled": true, "thickest_mixed_layer_angstrom": 0.0, "contact_atoms": 66, "contact_atoms_over_3.6_angstrom_from_the_semiconductors": 42, "structure_from_the_learned_potential": {"lattice_angstrom": [[6.409, 0.0, 0.0], [0.0, 9.064, 0.0], [3.153, 0.462, 35.919]], "species": ["Si", "Si", "Si", "Si", "Si", "Si", "Si", "Si", "Si", "Si", "Si", "Si", "W", "W", "W", "W", "W", "W", "P", "P", "B", "B", "P", "P", "P", "P", "B", "B", "B", "B", "P", "P", "B", "B", "P", "P", "P", "P", "B", "B", "B", "P", "B", "P", "B", "P", "B", "P", "B", "P", "B", "P", "B", "P", "B", "P", "B", "P", "B", "P", "B", "P", "B", "P", "B", "P", "B", "P", "B", "P", "B", "P", "B", "P", "B", "P", "B", "P", "B", "P", "B", "P", "B", "P", "B", "P", "B", "P", "B", "P", "B", "P", "B", "P", "B", "P", "B", "P", "B", "P", "B", "P", "B", "P", "P", "P", "B", "B", "B", "B", "P", "P", "P", "P", "B", "B", "B", "B", "P", "P", "B", "Si", "Si", "Si", "Si", "Si", "Si", "W", "W", "W", "W", "W", "W", "Si", "Si", "Si", "Si", "Si", "Si", "Si", "Si", "Si", "Si", "Si", "Si", "W", "W", "W", "W", "W", "W", "Si", "Si", "Si", "Si", "Si", "Si", "Si", "Si", "Si", "Si", "Si", "Si", "W", "W", "W", "W", "W", "W"], "cartesian_positions_angstrom": [[6.419, 1.319, -14.574], [3.214, 1.319, -14.573], [6.418, 7.32, -14.563], [3.214, 7.32, -14.563], [3.213, 4.295, -14.527], [6.418, 4.295, -14.527], [4.816, 8.827, -13.269], [1.611, 8.827, -13.269], [4.816, 5.75, -13.199], [1.611, 5.75, -13.199], [1.612, 2.882, -13.098], [4.817, 2.882, -13.098], [6.416, 1.27, -12.081], [3.212, 1.27, -12.081], [6.417, 7.299, -12.016], [3.212, 7.299, -12.016], [3.213, 4.382, -11.717], [6.417, 4.382, -11.717], [4.815, 5.966, -10.583], [1.611, 5.967, -10.583], [6.421, 8.919, -10.328], [3.216, 8.919, -10.328], [1.612, 1.078, -10.24], [4.816, 1.078, -10.24], [3.211, 3.451, -9.018], [6.415, 3.451, -9.018], [1.608, 2.33, -8.79], [4.812, 2.33, -8.79], [4.812, 6.772, -8.768], [1.607, 6.774, -8.769], [3.21, 7.901, -8.738], [6.413, 7.9, -8.738], [3.208, 4.517, -7.289], [6.414, 4.517, -7.289], [1.606, 5.632, -7.218], [4.811, 5.63, -7.217], [1.606, 1.175, -7.195], [4.811, 1.174, -7.197], [6.414, 0.03, -7.18], [3.208, 0.03, -7.18], [4.809, 6.785, -5.616], [3.208, 3.404, -5.64], [4.809, 2.274, -5.593], [3.207, 7.928, -5.606], [1.605, 6.785, -5.616], [0.002, 3.404, -5.64], [1.605, 2.276, -5.593], [0.002, 7.928, -5.606], [0.0, 0.0, -4.006], [4.807, 5.665, -4.006], [0.0, 4.532, -4.006], [4.807, 1.133, -4.006], [3.205, 0.0, -4.006], [1.602, 5.665, -4.006], [3.205, 4.532, -4.006], [1.602, 1.133, -4.006], [1.602, 2.266, -2.403], [0.0, 7.931, -2.403], [1.602, 6.798, -2.403], [0.0, 3.399, -2.403], [4.807, 2.266, -2.403], [3.205, 7.931, -2.403], [4.807, 6.798, -2.403], [3.205, 3.399, -2.403], [3.205, 4.532, -0.801], [1.602, 1.133, -0.801], [3.205, 9.064, -0.801], [1.602, 5.665, -0.801], [6.409, 4.532, -0.801], [4.807, 1.133, -0.801], [6.409, 9.064, -0.801], [4.807, 5.665, -0.801], [4.807, 6.798, 0.801], [3.205, 3.399, 0.801], [4.807, 2.266, 0.801], [3.205, 7.931, 0.801], [1.602, 6.798, 0.801], [0.0, 3.399, 0.801], [1.602, 2.266, 0.801], [0.0, 7.931, 0.801], [0.0, 0.0, 2.403], [4.807, 5.665, 2.403], [0.0, 4.532, 2.403], [4.807, 1.133, 2.403], [3.205, 0.0, 2.403], [1.602, 5.665, 2.403], [3.205, 4.532, 2.403], [1.602, 1.133, 2.403], [1.602, 2.266, 4.006], [0.0, 7.931, 4.006], [1.602, 6.798, 4.006], [0.0, 3.399, 4.006], [4.807, 2.266, 4.006], [3.205, 7.931, 4.006], [4.807, 6.798, 4.006], [3.205, 3.399, 4.006], [3.205, 4.516, 5.625], [1.6, 1.147, 5.61], [3.199, 0.008, 5.593], [1.598, 5.643, 5.628], [-0.004, 4.511, 5.625], [4.804, 1.143, 5.604], [-0.001, 0.009, 5.596], [4.808, 5.65, 5.633], [3.191, 7.902, 7.155], [0.005, 7.917, 7.169], [1.594, 6.814, 7.202], [4.804, 6.825, 7.215], [4.801, 2.265, 7.22], [1.603, 2.277, 7.227], [3.203, 3.413, 7.267], [6.401, 3.407, 7.27], [4.797, 0.997, 8.714], [1.62, 1.049, 8.748], [3.195, 8.932, 8.745], [6.393, 4.639, 8.775], [0.006, 8.962, 8.769], [3.188, 4.643, 8.776], [1.585, 5.759, 8.904], [4.791, 5.76, 8.91], [4.725, 1.819, 10.406], [3.165, 8.03, 10.626], [6.383, 8.026, 10.627], [6.388, 4.455, 10.732], [3.154, 4.444, 10.733], [2.82, 1.754, 10.782], [0.181, 1.759, 10.9], [1.565, 6.288, 11.774], [4.77, 6.289, 11.774], [4.763, 0.253, 12.214], [4.768, 3.254, 12.237], [1.561, 3.27, 12.273], [1.558, 0.209, 12.282], [6.346, 7.694, 13.33], [3.184, 7.696, 13.329], [3.182, 4.869, 13.345], [6.351, 4.871, 13.346], [3.164, 1.742, 13.494], [6.367, 1.741, 13.51], [1.562, 0.21, 14.783], [1.559, 6.284, 14.756], [1.562, 3.288, 14.789], [4.762, 0.214, 14.765], [4.764, 6.286, 14.769], [4.763, 3.287, 14.777], [6.363, 1.752, 16.111], [6.363, 7.78, 16.085], [6.364, 4.786, 16.09], [3.163, 1.752, 16.108], [3.162, 7.78, 16.085], [3.161, 4.786, 16.09], [1.56, 0.239, 17.394], [1.56, 6.283, 17.397], [1.56, 3.261, 17.4], [4.764, 0.239, 17.392], [4.765, 6.282, 17.4], [4.764, 3.262, 17.398], [6.366, 1.752, 18.737], [6.367, 7.792, 18.733], [6.367, 4.771, 18.738], [3.162, 1.752, 18.736], [3.162, 7.792, 18.733], [3.162, 4.771, 18.738], [4.762, 3.277, 20.043], [4.762, 0.238, 20.024], [4.762, 6.273, 20.038], [1.558, 3.277, 20.043], [1.558, 0.238, 20.024], [1.558, 6.273, 20.038]]}, "structure_relaxed_in_r2scan": {"lattice_angstrom": [[6.409, 0.0, 0.0], [0.0, 9.064, 0.0], [3.163, 0.414, 35.998]], "species": ["Si", "Si", "Si", "Si", "Si", "Si", "Si", "Si", "Si", "Si", "Si", "Si", "W", "W", "W", "W", "W", "W", "P", "P", "B", "B", "P", "P", "P", "P", "B", "B", "B", "B", "P", "P", "B", "B", "P", "P", "P", "P", "B", "B", "B", "P", "B", "P", "B", "P", "B", "P", "B", "P", "B", "P", "B", "P", "B", "P", "B", "P", "B", "P", "B", "P", "B", "P", "B", "P", "B", "P", "B", "P", "B", "P", "B", "P", "B", "P", "B", "P", "B", "P", "B", "P", "B", "P", "B", "P", "B", "P", "B", "P", "B", "P", "B", "P", "B", "P", "B", "P", "B", "P", "B", "P", "B", "P", "P", "P", "B", "B", "B", "B", "P", "P", "P", "P", "B", "B", "B", "B", "P", "P", "B", "Si", "Si", "Si", "Si", "Si", "Si", "W", "W", "W", "W", "W", "W", "Si", "Si", "Si", "Si", "Si", "Si", "Si", "Si", "Si", "Si", "Si", "Si", "W", "W", "W", "W", "W", "W", "Si", "Si", "Si", "Si", "Si", "Si", "Si", "Si", "Si", "Si", "Si", "Si", "W", "W", "W", "W", "W", "W"], "cartesian_positions_angstrom": [[6.407, 1.354, -14.597], [3.203, 1.354, -14.597], [6.407, 7.376, -14.597], [3.203, 7.376, -14.597], [3.203, 4.331, -14.582], [6.407, 4.331, -14.582], [4.805, 8.861, -13.294], [1.6, 8.861, -13.294], [4.805, 5.787, -13.274], [1.6, 5.787, -13.274], [1.6, 2.906, -13.121], [4.805, 2.906, -13.122], [6.407, 1.304, -12.097], [3.203, 1.304, -12.097], [6.407, 7.296, -12.045], [3.203, 7.296, -12.045], [3.202, 4.464, -11.698], [6.407, 4.464, -11.699], [4.805, 5.986, -10.55], [1.6, 5.986, -10.55], [6.407, 8.916, -10.374], [3.203, 8.916, -10.374], [1.6, 1.066, -10.249], [4.805, 1.065, -10.248], [3.203, 3.441, -9.017], [6.408, 3.439, -9.017], [1.602, 2.317, -8.802], [4.805, 2.317, -8.803], [4.806, 6.779, -8.755], [1.601, 6.783, -8.756], [3.205, 7.903, -8.748], [6.406, 7.904, -8.748], [3.202, 4.511, -7.298], [6.408, 4.511, -7.298], [1.6, 5.634, -7.213], [4.805, 5.632, -7.21], [1.601, 1.172, -7.2], [4.806, 1.17, -7.203], [6.409, 0.028, -7.188], [3.202, 0.029, -7.189], [4.806, 6.785, -5.612], [3.205, 3.402, -5.641], [4.806, 2.27, -5.6], [3.204, 7.93, -5.607], [1.603, 6.784, -5.613], [-0.002, 3.402, -5.641], [1.601, 2.274, -5.597], [0.0, 7.929, -5.607], [0.0, 0.0, -4.006], [4.807, 5.665, -4.006], [0.0, 4.532, -4.006], [4.807, 1.133, -4.006], [3.205, 0.0, -4.006], [1.602, 5.665, -4.006], [3.205, 4.532, -4.006], [1.602, 1.133, -4.006], [1.602, 2.266, -2.403], [0.0, 7.931, -2.403], [1.602, 6.798, -2.403], [0.0, 3.399, -2.403], [4.807, 2.266, -2.403], [3.205, 7.931, -2.403], [4.807, 6.798, -2.403], [3.205, 3.399, -2.403], [3.205, 4.532, -0.801], [1.602, 1.133, -0.801], [3.205, 9.064, -0.801], [1.602, 5.665, -0.801], [6.409, 4.532, -0.801], [4.807, 1.133, -0.801], [6.409, 9.064, -0.801], [4.807, 5.665, -0.801], [4.807, 6.798, 0.801], [3.205, 3.399, 0.801], [4.807, 2.266, 0.801], [3.205, 7.931, 0.801], [1.602, 6.798, 0.801], [0.0, 3.399, 0.801], [1.602, 2.266, 0.801], [0.0, 7.931, 0.801], [0.0, 0.0, 2.403], [4.807, 5.665, 2.403], [0.0, 4.532, 2.403], [4.807, 1.133, 2.403], [3.205, 0.0, 2.403], [1.602, 5.665, 2.403], [3.205, 4.532, 2.403], [1.602, 1.133, 2.403], [1.602, 2.266, 4.006], [0.0, 7.931, 4.006], [1.602, 6.798, 4.006], [0.0, 3.399, 4.006], [4.807, 2.266, 4.006], [3.205, 7.931, 4.006], [4.807, 6.798, 4.006], [3.205, 3.399, 4.006], [3.209, 4.518, 5.627], [1.603, 1.154, 5.609], [3.202, 0.014, 5.592], [1.6, 5.646, 5.62], [-0.0, 4.509, 5.628], [4.806, 1.147, 5.609], [0.003, 0.017, 5.595], [4.813, 5.654, 5.63], [3.206, 7.909, 7.147], [0.012, 7.932, 7.165], [1.6, 6.827, 7.181], [4.814, 6.828, 7.21], [4.804, 2.262, 7.243], [1.609, 2.279, 7.236], [3.206, 3.416, 7.271], [6.405, 3.407, 7.277], [4.803, 0.996, 8.747], [1.644, 1.057, 8.766], [3.211, 8.907, 8.758], [6.398, 4.646, 8.787], [0.011, 8.95, 8.793], [3.186, 4.65, 8.788], [1.586, 5.769, 8.831], [4.794, 5.765, 8.869], [4.67, 1.78, 10.488], [3.157, 7.986, 10.622], [6.385, 7.974, 10.621], [6.388, 4.463, 10.756], [3.142, 4.445, 10.759], [2.701, 1.792, 10.754], [0.133, 1.765, 10.998], [1.563, 6.283, 11.923], [4.764, 6.29, 11.831], [4.764, 0.205, 12.249], [4.763, 3.261, 12.275], [1.555, 3.282, 12.313], [1.555, 0.183, 12.285], [6.339, 7.71, 13.406], [3.182, 7.714, 13.41], [3.184, 4.835, 13.427], [6.338, 4.84, 13.423], [3.157, 1.72, 13.514], [6.37, 1.721, 13.546], [1.562, 0.215, 14.818], [1.559, 6.278, 14.788], [1.561, 3.266, 14.837], [4.759, 0.217, 14.81], [4.761, 6.28, 14.82], [4.76, 3.263, 14.825], [6.361, 1.743, 16.149], [6.366, 7.769, 16.11], [6.365, 4.786, 16.117], [3.164, 1.743, 16.143], [3.159, 7.768, 16.114], [3.16, 4.786, 16.121], [1.558, 0.228, 17.438], [1.557, 6.281, 17.436], [1.558, 3.263, 17.44], [4.764, 0.225, 17.438], [4.764, 6.28, 17.439], [4.764, 3.263, 17.44], [6.365, 1.749, 18.778], [6.367, 7.78, 18.775], [6.367, 4.77, 18.77], [3.161, 1.749, 18.777], [3.16, 7.78, 18.776], [3.16, 4.77, 18.771], [4.763, 3.278, 20.088], [4.763, 0.229, 20.07], [4.764, 6.26, 20.086], [1.559, 3.278, 20.089], [1.559, 0.23, 20.07], [1.559, 6.26, 20.086]]}}, {"contact_face": "(112)", "contact_strains_percent": [0.1, -5.7], "area_angstrom2": 58.1, "formula": "B48P52Si36W17", "electron_barrier_eV": 1.33, "hole_barrier_eV": 0.61, "interface_energy_J_per_m2": 2.48, "rough_electron_barriers_at_the_semiconductors_upper_and_lower_faces_from_the_field_in_its_middle_eV": [1.22, 1.44], "k_mesh": [4, 4, 1], "largest_force_eV_per_angstrom": 0.066, "relaxation_settled": true, "thickest_mixed_layer_angstrom": 0.1, "contact_atoms": 53, "contact_atoms_over_3.6_angstrom_from_the_semiconductors": 31, "structure_from_the_learned_potential": {"lattice_angstrom": [[-6.409, 0.0, 0.0], [-3.205, -9.064, 0.0], [-0.916, 0.365, 33.034]], "species": ["Si", "Si", "Si", "W", "W", "W", "Si", "Si", "Si", "Si", "Si", "Si", "Si", "W", "W", "Si", "B", "B", "P", "B", "P", "P", "P", "B", "P", "B", "P", "B", "P", "B", "B", "P", "B", "P", "B", "P", "B", "P", "B", "P", "B", "P", "B", "P", "B", "P", "B", "P", "B", "P", "B", "P", "B", "P", "B", "P", "B", "P", "B", "P", "B", "P", "B", "P", "B", "P", "B", "P", "B", "P", "B", "P", "B", "P", "B", "P", "B", "P", "B", "P", "B", "P", "B", "P", "B", "P", "B", "P", "B", "P", "B", "P", "B", "P", "B", "P", "B", "B", "P", "P", "P", "P", "B", "B", "P", "P", "B", "B", "B", "B", "P", "P", "P", "P", "Si", "P", "P", "Si", "Si", "Si", "W", "W", "W", "Si", "Si", "Si", "Si", "Si", "Si", "W", "W", "W", "Si", "Si", "Si", "Si", "Si", "Si", "W", "W", "W", "Si", "Si", "Si", "Si", "Si", "Si", "W", "W", "W", "Si", "Si", "Si"], "cartesian_positions_angstrom": [[-1.635, -2.614, -13.432], [-4.805, -5.628, -13.251], [-8.055, -8.63, -13.206], [-5.65, -7.908, -12.621], [-5.723, -1.866, -12.626], [-2.408, -4.824, -12.581], [-6.424, -4.188, -11.991], [-3.336, -1.2, -11.956], [-3.22, -7.117, -11.845], [-0.72, -0.345, -11.265], [-7.277, -6.428, -11.213], [-1.755, -2.754, -10.949], [-4.583, -3.229, -10.686], [-4.892, -5.668, -10.7], [-7.987, -8.701, -10.612], [-5.569, -8.18, -10.117], [-1.558, -2.129, -8.948], [-8.038, -6.9, -8.871], [-6.269, -1.06, -8.859], [-4.743, -2.277, -8.842], [-3.257, -5.778, -8.85], [-3.232, -1.031, -8.799], [-6.424, -5.704, -8.744], [-4.886, -6.89, -8.676], [-1.612, -3.354, -7.33], [-3.206, -4.546, -7.283], [-4.787, -3.407, -7.258], [-6.419, -4.482, -7.23], [-8.01, -7.92, -7.194], [-9.581, -9.072, -7.186], [-6.426, -9.062, -7.143], [-4.8, -7.981, -7.135], [-8.008, -6.781, -5.604], [-6.406, -1.153, -5.61], [-4.797, -6.777, -5.594], [-3.212, -1.15, -5.591], [-4.804, -2.29, -5.62], [-6.413, -5.641, -5.617], [-1.61, -2.277, -5.642], [-3.19, -5.643, -5.627], [-6.409, -4.532, -4.006], [-8.012, -7.931, -4.006], [-3.205, -4.532, -4.006], [-4.807, -7.931, -4.006], [-3.205, 0.0, -4.006], [-4.807, -3.399, -4.006], [0.0, 0.0, -4.006], [-1.602, -3.399, -4.006], [-4.807, -2.266, -2.403], [-6.409, -5.665, -2.403], [-1.602, -2.266, -2.403], [-3.205, -5.665, -2.403], [-4.807, -6.798, -2.403], [-3.205, -1.133, -2.403], [-8.012, -6.798, -2.403], [-6.409, -1.133, -2.403], [-3.205, 0.0, -0.801], [-4.807, -3.399, -0.801], [0.0, 0.0, -0.801], [-1.602, -3.399, -0.801], [-3.205, -4.532, -0.801], [-4.807, -7.931, -0.801], [-6.409, -4.532, -0.801], [-8.012, -7.931, -0.801], [-4.807, -6.798, 0.801], [-3.205, -1.133, 0.801], [-8.012, -6.798, 0.801], [-6.409, -1.133, 0.801], [-1.602, -2.266, 0.801], [-3.205, -5.665, 0.801], [-4.807, -2.266, 0.801], [-6.409, -5.665, 0.801], [-3.205, -4.532, 2.403], [-4.807, -7.931, 2.403], [-6.409, -4.532, 2.403], [-8.012, -7.931, 2.403], [0.0, 0.0, 2.403], [-1.602, -3.399, 2.403], [-3.205, 0.0, 2.403], [-4.807, -3.399, 2.403], [-1.602, -2.266, 4.006], [-3.205, -5.665, 4.006], [-4.807, -2.266, 4.006], [-6.409, -5.665, 4.006], [-8.012, -6.798, 4.006], [-6.409, -1.133, 4.006], [-4.807, -6.798, 4.006], [-3.205, -1.133, 4.006], [-0.004, -0.018, 5.622], [-1.602, -3.395, 5.626], [-3.212, -0.017, 5.627], [-4.804, -3.394, 5.626], [-6.402, -4.519, 5.612], [-8.017, -7.941, 5.581], [-3.208, -4.52, 5.602], [-4.813, -7.94, 5.607], [-8.01, -6.738, 7.106], [-4.801, -6.781, 7.189], [-3.21, -5.648, 7.192], [-6.422, -5.651, 7.21], [-6.407, -1.18, 7.232], [-3.21, -1.166, 7.253], [-1.615, -2.277, 7.261], [-4.815, -2.293, 7.272], [-7.948, -7.895, 8.603], [-4.754, -7.987, 8.733], [-9.511, -9.066, 8.754], [-6.378, -9.019, 8.778], [-3.223, -4.553, 8.809], [-6.51, -4.557, 8.832], [-4.868, -3.465, 8.912], [-1.677, -3.357, 8.918], [-3.105, -5.493, 10.534], [-5.781, -0.385, 10.614], [-4.809, -6.844, 10.649], [-3.487, -0.493, 10.682], [-6.422, -5.315, 10.721], [-8.19, -7.246, 10.731], [-2.137, -2.442, 11.219], [-5.233, -3.345, 11.287], [-6.442, -7.45, 12.428], [-6.536, -1.518, 12.573], [-3.3, -4.324, 12.62], [-4.149, -6.626, 13.198], [-7.39, -3.71, 13.205], [-4.204, -0.621, 13.226], [-8.096, -5.982, 13.672], [-4.903, -8.998, 13.687], [-4.93, -2.924, 13.835], [-8.966, -8.219, 14.54], [-2.543, -2.158, 14.56], [-5.735, -5.208, 14.567], [-6.555, -7.493, 15.088], [-6.567, -1.44, 15.154], [-3.333, -4.467, 15.173], [-4.143, -6.723, 15.814], [-7.345, -3.709, 15.816], [-4.156, -0.667, 15.818], [-4.955, -2.955, 16.512], [-4.964, -8.987, 16.483], [-8.156, -5.983, 16.499], [-8.975, -8.257, 17.116], [-5.752, -5.251, 17.119], [-2.557, -2.218, 17.089], [-3.35, -4.48, 17.825], [-6.567, -1.448, 17.8], [-6.559, -7.5, 17.798], [-4.178, -0.715, 18.471], [-4.154, -6.754, 18.48], [-7.352, -3.742, 18.434], [-8.173, -6.007, 19.138], [-4.982, -2.999, 19.145], [-4.973, -9.019, 19.12]]}, "structure_relaxed_in_r2scan": {"lattice_angstrom": [[-6.409, 0.0, 0.0], [-3.205, -9.064, 0.0], [-0.877, 0.328, 33.029]], "species": ["Si", "Si", "Si", "W", "W", "W", "Si", "Si", "Si", "Si", "Si", "Si", "Si", "W", "W", "Si", "B", "B", "P", "B", "P", "P", "P", "B", "P", "B", "P", "B", "P", "B", "B", "P", "B", "P", "B", "P", "B", "P", "B", "P", "B", "P", "B", "P", "B", "P", "B", "P", "B", "P", "B", "P", "B", "P", "B", "P", "B", "P", "B", "P", "B", "P", "B", "P", "B", "P", "B", "P", "B", "P", "B", "P", "B", "P", "B", "P", "B", "P", "B", "P", "B", "P", "B", "P", "B", "P", "B", "P", "B", "P", "B", "P", "B", "P", "B", "P", "B", "B", "P", "P", "P", "P", "B", "B", "P", "P", "B", "B", "B", "B", "P", "P", "P", "P", "Si", "P", "P", "Si", "Si", "Si", "W", "W", "W", "Si", "Si", "Si", "Si", "Si", "Si", "W", "W", "W", "Si", "Si", "Si", "Si", "Si", "Si", "W", "W", "W", "Si", "Si", "Si", "Si", "Si", "Si", "W", "W", "W", "Si", "Si", "Si"], "cartesian_positions_angstrom": [[-1.701, -2.602, -13.419], [-4.86, -5.611, -13.225], [-8.111, -8.616, -13.194], [-5.709, -7.899, -12.595], [-5.777, -1.877, -12.63], [-2.45, -4.823, -12.584], [-6.472, -4.2, -11.97], [-3.419, -1.174, -11.948], [-3.251, -7.109, -11.82], [-0.778, -0.324, -11.272], [-7.328, -6.41, -11.164], [-1.763, -2.715, -10.938], [-4.556, -3.246, -10.704], [-4.914, -5.668, -10.69], [-8.065, -8.701, -10.622], [-5.629, -8.215, -10.092], [-1.533, -2.135, -8.934], [-8.044, -6.863, -8.884], [-6.253, -1.052, -8.859], [-4.717, -2.275, -8.861], [-3.295, -5.769, -8.83], [-3.185, -1.039, -8.778], [-6.44, -5.69, -8.729], [-4.92, -6.894, -8.69], [-1.602, -3.367, -7.318], [-3.207, -4.559, -7.266], [-4.778, -3.405, -7.254], [-6.409, -4.487, -7.222], [-8.015, -7.914, -7.206], [-9.578, -9.075, -7.192], [-6.421, -9.059, -7.14], [-4.803, -7.986, -7.134], [-8.005, -6.784, -5.608], [-6.402, -1.152, -5.61], [-4.795, -6.781, -5.598], [-3.214, -1.151, -5.588], [-4.803, -2.288, -5.62], [-6.408, -5.642, -5.614], [-1.608, -2.276, -5.643], [-3.189, -5.649, -5.618], [-6.409, -4.532, -4.006], [-8.012, -7.931, -4.006], [-3.205, -4.532, -4.006], [-4.807, -7.931, -4.006], [-3.205, 0.0, -4.006], [-4.807, -3.399, -4.006], [0.0, 0.0, -4.006], [-1.602, -3.399, -4.006], [-4.807, -2.266, -2.403], [-6.409, -5.665, -2.403], [-1.602, -2.266, -2.403], [-3.205, -5.665, -2.403], [-4.807, -6.798, -2.403], [-3.205, -1.133, -2.403], [-8.012, -6.798, -2.403], [-6.409, -1.133, -2.403], [-3.205, 0.0, -0.801], [-4.807, -3.399, -0.801], [0.0, 0.0, -0.801], [-1.602, -3.399, -0.801], [-3.205, -4.532, -0.801], [-4.807, -7.931, -0.801], [-6.409, -4.532, -0.801], [-8.012, -7.931, -0.801], [-4.807, -6.798, 0.801], [-3.205, -1.133, 0.801], [-8.012, -6.798, 0.801], [-6.409, -1.133, 0.801], [-1.602, -2.266, 0.801], [-3.205, -5.665, 0.801], [-4.807, -2.266, 0.801], [-6.409, -5.665, 0.801], [-3.205, -4.532, 2.403], [-4.807, -7.931, 2.403], [-6.409, -4.532, 2.403], [-8.012, -7.931, 2.403], [0.0, 0.0, 2.403], [-1.602, -3.399, 2.403], [-3.205, 0.0, 2.403], [-4.807, -3.399, 2.403], [-1.602, -2.266, 4.006], [-3.205, -5.665, 4.006], [-4.807, -2.266, 4.006], [-6.409, -5.665, 4.006], [-8.012, -6.798, 4.006], [-6.409, -1.133, 4.006], [-4.807, -6.798, 4.006], [-3.205, -1.133, 4.006], [-0.004, -0.016, 5.617], [-1.604, -3.394, 5.627], [-3.212, -0.015, 5.628], [-4.803, -3.393, 5.626], [-6.402, -4.518, 5.611], [-8.017, -7.939, 5.581], [-3.209, -4.52, 5.603], [-4.812, -7.937, 5.606], [-8.013, -6.737, 7.105], [-4.798, -6.777, 7.186], [-3.212, -5.64, 7.199], [-6.422, -5.648, 7.21], [-6.404, -1.174, 7.226], [-3.208, -1.163, 7.256], [-1.612, -2.275, 7.256], [-4.814, -2.291, 7.271], [-7.954, -7.883, 8.604], [-4.748, -7.98, 8.72], [-9.506, -9.062, 8.746], [-6.377, -9.008, 8.776], [-3.227, -4.54, 8.811], [-6.502, -4.556, 8.833], [-4.87, -3.456, 8.907], [-1.678, -3.355, 8.914], [-3.123, -5.47, 10.547], [-5.761, -0.379, 10.608], [-4.792, -6.864, 10.645], [-3.47, -0.456, 10.686], [-6.411, -5.341, 10.707], [-8.164, -7.188, 10.731], [-2.092, -2.441, 11.207], [-5.226, -3.338, 11.315], [-6.413, -7.44, 12.433], [-6.54, -1.463, 12.577], [-3.269, -4.277, 12.632], [-4.121, -6.574, 13.217], [-7.351, -3.689, 13.186], [-4.195, -0.61, 13.225], [-8.07, -5.978, 13.618], [-4.917, -8.971, 13.755], [-4.926, -2.91, 13.822], [-8.955, -8.217, 14.534], [-2.527, -2.167, 14.543], [-5.718, -5.198, 14.563], [-6.545, -7.487, 15.09], [-6.541, -1.444, 15.164], [-3.321, -4.48, 15.169], [-4.139, -6.728, 15.824], [-7.332, -3.721, 15.809], [-4.145, -0.674, 15.813], [-4.942, -2.961, 16.51], [-4.96, -9.01, 16.479], [-8.147, -5.994, 16.51], [-8.97, -8.272, 17.119], [-5.749, -5.266, 17.12], [-2.557, -2.239, 17.088], [-3.353, -4.498, 17.83], [-6.575, -1.472, 17.812], [-6.554, -7.516, 17.805], [-4.179, -0.742, 18.478], [-4.161, -6.778, 18.481], [-7.362, -3.766, 18.452], [-8.179, -6.045, 19.148], [-4.988, -3.025, 19.155], [-4.987, -9.038, 19.149]]}}], "notes_on_the_results": {"notes": ["in cell 2 the two interfaces together are rich in the semiconductor's anions, as the search could choose among a face's endings and add atoms; a real contact with fewer to draw on could have another barrier", "the search could add or remove atoms at the chemical potentials given, as if from a reservoir, and the interface energy includes what that gained; had the two crystals been their only source, with pure elements left over, the same cells would give 2.64 J/m², or less if those elements reacted in turn"]}, "run_times": ["structure search with the learned potential PET-MAD, 4 runs (153 to 174 atoms): 559 to 796 s each on 16 vCPUs (AMD EPYC, Intel Xeon).", "r²SCAN relaxation in our DFT code, 2 runs (153 to 169 atoms): 109 to 188 s each on 16 vCPUs (AMD EPYC, Intel Xeon).", "r²SCAN single point in our DFT code (169 atoms): 648 s on 16 vCPUs (AMD EPYC).", "r²SCAN single point in our DFT code (153 atoms): 109 s on 16 vCPUs (AMD EPYC)."]}